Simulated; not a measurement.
{"step": "SiOCH3* → CH3O* + Si*", "face": "NbSi₂(10-12)", "about": "Part of a network of reactions for the thermal atomic layer deposition of NbSi2 on itself. The slab was cut from the crystal at rev-vdW-DF2's lattice (a = 4.810, c = 6.607 Å), and is 7.6 Å thick, with its lowest 52% of atoms held and Si outermost. In rev-vdW-DF2 it had the lowest surface energy, by only 1 to 3%, of 24 endings of 6 low-index faces that aren't polar, each in its smallest cell, at chemical potentials midway between those of the film's equilibria with its two neighbouring solids. In rev-vdW-DF2's tests of this slab with Cl, CO and an adatom, a finer k-mesh than the energies' moved an energy of adsorption by up to 0.006 eV (0.5%), a wider cell (where the site was the same) by 0.01 eV (1.0%), and more held layers by 0.03 eV (2.5%), where the percentages are of those energies' mean size.", "method": "Plane-wave PAW DFT in our DFT code. rev-vdW-DF2 made the structures and vibrations, from starts that learned potentials proposed, and r²SCAN+rVV10, optB88-vdW and RPBE are single points on those structures. optB88-vdW is close kin to rev-vdW-DF2, so their agreement shows little, and RPBE has no dispersion, so it binds large fragments too weakly. A star marks what is adsorbed. Each fragment is alone in its cell on a clean face, where a film that grows is crowded and rough. Energies are electronic, with no zero-point energy unless they say so. The slab is Nb27Si60, with its lowest 45 atoms held, in a cell of 1.53 nm² by 25 Å, with a dipole correction. Its k-mesh is 2×2 shifted for structures and 3×3 shifted for energies, which are extrapolated from a Gaussian smearing of 0.2 eV. Each energy had a search for lower electronic states. rev-vdW-DF2's also tested for a magnet, and the other methods have spin only where it found one. Wavenumbers are with the slab held still, so by the reduced mass the stretch of a bond to one of its atoms is too low, by up to about half where that atom is much the lighter. Reactants and products are each at their lowest found, and apart, from runs that aren't among those timed here. Atoms count as bonded within 1.22 times the sum of their covalent radii plus 0.1 Å, and hollows of different stacking aren't told apart.", "search": "The learned potential PET-MAD began 18 scans and 40 guesses with the bonds half made, and refined the lowest, which it also tried at 24 other places. Another learned potential climbed from 32 copies of the lowest tops. DFT tried 3 of the lowest paths, and a lower one may exist. Moves between sites and conformers are taken to be faster than the step. One calculator jumped between all these structures, which is the likely cause of any warning on its trajectory's energy.", "known_errors": ["Against 15 barriers of small molecules on Ru, Rh, Ir and NiAl, derived from measurements (three are those of functionals that match molecular beams, one of them RPBE), the mean absolute error was 0.41 eV (46% of the mean size) in rev-vdW-DF2, 0.50 (55%) in r²SCAN+rVV10, 0.35 (39%) in optB88-vdW and 0.16 (18%) in RPBE. On average rev-vdW-DF2 put the 7 from the gas 0.56 eV (77%) too low, the 5 splittings on the surface 0.29 eV (31%) too low and the 3 recombinations 0.28 eV (22%) too high. In rev-vdW-DF2, 29 differences between them of over 0.2 eV (0.87 on average) were 58% off, and 86% had the right sign. So rev-vdW-DF2 missed our pass mark (0.2 eV and 25%, with differences under 50% off and 85% right in sign). RPBE met it. Trends between faces are barely tested. No measured case had a halogen, a precursor or a large ligand, or was on Mo or a silicide.", "A random 162 steps were searched again on PET-MAD alone, about three times as hard and from another seed. In rev-vdW-DF2 its top was over 0.1 eV lower (about 14% of a typical barrier) in 24, and that much higher in 11. Only 10 of the lower ones were converged saddles that lead to the products, and those were at most 0.5 eV lower.", "As a test of the program alone, VASP made r²SCAN+rVV10 single points on the same structures for 1099 steps of smaller fragments without spin. Its barriers differed from our DFT code's by a mean 0.004 eV (0.6% of their mean size), and by at most 0.03."], "outcome": "The top is a saddle that was converged on DFT's forces, with a negative curvature along its mode. DFT relaxations from its two sides gave the structures before and after it. Those could stop at 0.05 eV/Å, so either may be a shelf and no true minimum.", "top_above_the_reactants_eV": {"rev-vdW-DF2": 0.88, "r²SCAN+rVV10": 1.11, "optB88-vdW": 0.86, "RPBE": 1.14, "range": "0.28 eV, 28% of their mean size (0.25 eV without RPBE)"}, "reaction_energy_eV": {"rev-vdW-DF2": -0.1, "r²SCAN+rVV10": -0.12, "optB88-vdW": -0.2, "RPBE": 0.11, "range": "0.31 eV, 234% of their mean size (0.10 eV without RPBE)", "signs": "differ, but only by RPBE's"}, "rates": {"about": "By transition-state theory, at kT/h over the highest in free energy of the top and the two sides, with no tunnelling, diffusion or count of equivalent paths. Where two fragments meet, a constant is per site, and is to be multiplied by both coverages. The adsorbate's atoms vibrate harmonically on a rigid slab, with imaginary modes and those under 50 cm⁻¹ raised to that, which understates the entropy of what is loosely bound.", "°C": [200, 300, 400], "forward": {"rev-vdW-DF2_zero_point_change_to_the_top_eV": -0.02, "rev-vdW-DF2_prefactor_over_the_top_at_300_°C_per_s": "4.0e+11", "log10_rate_constant_per_s": {"rev-vdW-DF2": [2.5, 4.1, 5.2], "r²SCAN+rVV10": [0.0, 2.0, 3.5], "optB88-vdW": [2.7, 4.3, 5.4], "RPBE": [-0.3, 1.7, 3.2], "range": [3.0, 2.6, 2.2], "range_without_RPBE": [2.7, 2.3, 1.9]}}, "backward": {"rev-vdW-DF2_zero_point_change_to_the_top_eV": -0.03, "rev-vdW-DF2_prefactor_over_the_top_at_300_°C_per_s": "3.2e+12", "log10_rate_constant_per_s": {"rev-vdW-DF2": [2.3, 4.1, 5.4], "r²SCAN+rVV10": [-0.4, 1.9, 3.5], "optB88-vdW": [1.5, 3.5, 4.8], "RPBE": [1.8, 3.7, 5.0], "range": [2.7, 2.2, 1.9], "range_without_RPBE": [2.7, 2.2, 1.9]}}}, "in_rev-vdW-DF2": {"apart": {"SiOCH3*": "Si to 2 Nb and 2 Si", "CH3O*": "O to 1 Nb and 1 Si", "Si*": "Si to 1 Nb and 3 Si"}, "along_the_path": {"before": {"eV_against_the_top_on_the_structures_mesh": -0.83, "parting_O5–Si6_Å": 1.64, "bonded": "Si to 2 Nb and 2 Si"}, "top": {"eV_against_the_top_on_the_structures_mesh": 0.0, "parting_O5–Si6_Å": 1.89, "bonded": "O to 1 Nb and 1 Si; Si to 2 Nb and 2 Si"}, "after": {"eV_against_the_top_on_the_structures_mesh": -0.53, "parting_O5–Si6_Å": 3.47, "bonded": "O to 1 Nb and 1 Si; Si to 3 Nb and 3 Si"}}, "at_the_top": {"bonds_to_the_slab_Å": {"O5–Si(s)": [2.19], "O5–Nb(s)": [2.33], "Si6–Si(s)": [2.56, 2.71], "Si6–Nb(s)": [2.66, 2.72]}, "own_bonds_Å": {"C1–H2": 1.1, "C1–H3": 1.1, "C1–H4": 1.1, "C1–O5": 1.45, "O5–Si6": 1.89}, "bader_charge_e": -0.44, "bader_charges_e": {"C1": 0.43, "H2": 0.03, "H3": 0.04, "H4": 0.03, "O5": -1.32, "Si6": 0.34}, "work_function_eV": {"clean": 4.98, "with_it": 4.49}, "d_band_centre_of_the_bonded_atoms_when_clean_eV": 0.62, "largest_move_of_a_slab_atom_Å": 0.2, "wavenumbers_cm-1": "61i 109 153 161 178 217 266 276 376 938 1122 1131 1400 1426 1429 2938 3022 3034", "structure_Å": "C1 0.00 0.00 2.57; H2 -0.48 -0.97 2.78; H3 1.07 -0.15 2.40; H4 -0.16 0.70 3.41; O5 -0.58 0.57 1.37; Si6 -2.42 0.75 0.98; Nb(s) -0.74 -0.42 -0.72; Si(s) 0.12 2.19 0.07; Nb(s) -2.18 2.47 -1.12; Si(s) -4.65 1.41 -0.41; Si(s) -3.11 -1.53 0.04"}}, "run_times": ["a search for a fragment's poses with the learned potential PET-MAD (93 atoms): 440 s on 16 vCPUs (AMD EPYC).", "a search for a step's saddles with the learned potential PET-MAD (93 atoms): 1,283 s on 16 vCPUs (AMD EPYC).", "rev-vdW-DF2 search for a saddle and its ends in our DFT code, with the learned potential PET-MAD choosing the steps (93 atoms): 937 s on 16 vCPUs (AMD EPYC).", "rev-vdW-DF2 relaxation of a slab in our DFT code (87 atoms): 33 s on 16 vCPUs (AMD EPYC).", "rev-vdW-DF2 single point on a slab in our DFT code, with a search for lower electronic states, 3 runs (87 to 93 atoms): 16 to 268 s each on 16 vCPUs (AMD EPYC).", "r²SCAN+rVV10 single point on a slab in our DFT code, with a search for lower electronic states, 2 runs (87 to 93 atoms): 89 to 152 s each on 16 vCPUs (AMD EPYC).", "optB88-vdW single point on a slab in our DFT code, with a search for lower electronic states, 2 runs (87 to 93 atoms): 48 to 63 s each on 16 vCPUs (AMD EPYC).", "RPBE single point on a slab in our DFT code, with a search for lower electronic states, 2 runs (87 to 93 atoms): 24 to 130 s each on 16 vCPUs (AMD EPYC, Intel Xeon).", "searches for saddles and their ends with a learned potential, and not DFT (93 atoms): 28 s on one shared H100.", "rev-vdW-DF2 force constants of an adsorbate by finite differences in our DFT code (93 atoms): 1,075 s on 16 vCPUs (Intel Xeon)."]}